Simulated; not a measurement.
{"formula": "Ca2Cu3O5", "space_group": "Immm", "property": "dielectric response", "method": {"name": "r²SCAN finite displacements for the vibrations and the Born charges, by forces and Berry phases, and HSE06 perturbation theory for the electronic permittivity, at 0 K, in its magnetic order and averaged over that order's domains", "program": "dft", "known_error": "In our tests of this method on magnetic insulators in which HSE06 gave a value, most of them with a U, the electronic permittivity was typically 5% from the measured one (12 crystals, whose mean errors reached 10%), and the static one typically 7% (15, many measured at room temperature, whose mean errors reached 21%)."}, "notes": ["Perturbation theory here doesn't take r²SCAN with spin, so the electronic permittivity is HSE06's, on the same structure.", "The indices and the reflectance, at normal incidence, hold well below the gap and above the vibrations, and the polarisability is by Clausius and Mossotti's relation. A single permittivity is a mean over directions, and the single index and the reflectance follow from the mean electronic permittivity. The principal indices are listed lowest first, and the birefringence is their spread.", "Tensors have x along a and y in the plane of a and b, and a Born tensor is that of the atom at its site's listed position, with a row for each direction of the field. An element's sites are numbered in the structure's order.", "The listed frequencies are harmonic, at Γ and transverse, with each degenerate set given once, and a negative one is imaginary. Stability away from Γ wasn't calculated.", "The remaining notes are on the crystal's structure and ground state.", "r²SCAN can choose the wrong magnetic order, or give one to a crystal that really has none."], "caution": "Some of these results are doubtful; see the notes after them.", "values": {"static_permittivity": null, "electronic_permittivity": 4.99, "ionic_permittivity": null, "refractive_index": 2.23, "principal_refractive_indices": [2.002, 2.313, 2.372], "birefringence": 0.37, "reflectance_below_the_gap": 0.146, "electronic_polarisability_Å3_per_formula_unit": 15.3, "static_permittivity_tensor": null, "electronic_permittivity_tensor": [[4.01, 0, 0], [0, 5.63, 0], [0, 0, 5.35]], "born_charges_e": [{"site": "Ca", "mean": 2.48, "tensor": [[2.71, 0, 0], [0, 2.37, 0], [0, 0, 2.34]]}, {"site": "Cu1", "mean": 1.67, "tensor": [[0.27, 0, 0], [0, 2.67, 0], [0, 0, 2.07]]}, {"site": "Cu2", "mean": 2.35, "tensor": [[2.06, 0, 0], [0, 2.46, 0], [0, 0, 2.54]]}, {"site": "O1", "mean": -2.13, "tensor": [[-1.56, 0, 0], [0, -3.25, 0], [0, 0, -1.59]]}, {"site": "O2", "mean": -1.91, "tensor": [[-1.65, 0, 0], [0, -1.73, 0], [0, 0, -2.36]]}, {"site": "O3", "mean": -2.68, "tensor": [[-2.48, 0, 0], [0, -2.81, 0], [0, 0, -2.76]]}], "infrared_active_frequencies_cm-1": [-172, 94, 136, 152, 173, 210, 214, 245, 246, 325, 334, 423, 570, 590, 594], "permittivity_that_each_adds": null, "other_optical_frequencies_cm-1": [-160, 85, 154, 176, 213, 215, 226, 240, 312, 350, 566, 621], "highest_polar_longitudinal_frequency_cm-1": 709}, "structure": {"cell": {"a": 3.154, "b": 3.844, "c": 18.49}, "sites": [["Ca", "4i", 0, 0, 0.3965], ["Cu", "2a", 0, 0, 0], ["Cu", "4i", 0, 0, 0.2087], ["O", "2d", 0.5, 0, 0.5], ["O", "4i", 0, 0, 0.1031], ["O", "4j", 0.5, 0, 0.2904]], "relaxed_in": "r²SCAN", "starting_structure": "a calculated one from the Open Quantum Materials Database"}, "ground_state": {"method": "r²SCAN", "program": "dft", "energy_above_hull_meV_per_atom": 62, "magnetic_order": "antiferromagnetic"}, "notes_on_the_results": {"notes": ["The static permittivity is too unsure to count as a result. A vibration at Γ is imaginary, at 172i cm⁻¹, so in r²SCAN the crystal would distort, unless zero-point motion or heat holds it. The ions' response holds only at a minimum. Moving the atoms along the vibration at 172i cm⁻¹ would lower the space group to Imm2. From the electrons and the real vibrations alone, the static permittivity would be 15.5 along a, 13.1 along b and 15.6 along c, with a mean of 14.7. That leaves out a polar vibration that came out imaginary or at zero, so a real crystal's value may be far higher for a field along that vibration's dipole.", "The lowest optical vibration's kinetic energy is 59% O and 40% Cu, and the highest one's 88% O and 12% Cu.", "By site, the lowest vibration's kinetic energy is 55% O3 and 39% Cu2.", "Where the gap without exact exchange is narrow or closed, as it is here, HSE06's electronic permittivity can be far off.", "Whether it has a gap depends on its magnetic state, since it is a metal in at least one other that was tried.", "The structure's symmetry forbids piezoelectricity.", "For comparison, the crystal was relaxed again and calculated wholly in PBEsol, with a U of 7 eV on Cu. Its volume there is 0.3% smaller. Its gap on the k-mesh is then 0.83 eV. That gives a mean electronic permittivity of 8.60 and no firm static one, with the lowest vibration at 142i cm⁻¹. That relaxation, and any run in PBEsol with phonons or Berry phases, count in this record's times, but not in its values.", "The remaining notes are on the crystal's structure and ground state.", "Another structure of this formula, one built by analogy in space group Cmmm, lies 34 meV per atom below the crystal.", "Without a U, the gap in r²SCAN of a compound with moments on an open d shell can be several times too narrow."]}, "run_times": {"this_property": ["r²SCAN finite-difference Γ-point phonons with their ground state (20 atoms, 216 k-points, spin-polarised): 9.3 min on 16 vCPUs (AMD EPYC).", "r²SCAN single point with Berry-phase polarisation, 17 runs (20 atoms, 8×8×8 k-mesh, spin-polarised): 28 s to 2.6 min each on 16 vCPUs (AMD EPYC), summing to 33 min.", "HSE06 single point (20 atoms, 40 k-points, spin-polarised): 47 s on 16 vCPUs (AMD EPYC).", "HSE06 DFPT permittivity and Born charges with their ground state (20 atoms, 40 k-points, further k-points of its own for the field's response, spin-polarised): 6.8 min on 32 vCPUs (AMD EPYC).", "PBEsol+U single point, 4 runs (20 atoms, spin-polarised): from 10 s (48 k-points) to 13 s (36 k-points, light settings) on 4 vCPUs (AMD EPYC), summing to 47 s.", "PBEsol+U single point, 2 runs (20 atoms, spin-polarised): 16 s (216 k-points) and 20 s (240 k-points) on 16 vCPUs (AMD EPYC).", "PBEsol+U search for the lowest filling of the orbitals, 2 runs (20 atoms, 12 k-points, spin-polarised, light settings): 9 to 11 s each on 4 vCPUs (AMD EPYC).", "PBEsol+U relaxation (20 atoms, 108 k-points, spin-polarised, 6 steps): 19 s on 16 vCPUs (AMD EPYC).", "PBEsol+U single point with band energies, 2 runs (20 atoms, 216 k-points, spin-polarised): 29 s (bands at 36 k-points) and 44 s (bands at 186 k-points) on 16 vCPUs (AMD EPYC).", "PBEsol+U DFPT Γ-point phonons, permittivity and Born charges with their ground state (20 atoms, 100 k-points, further k-points of its own for the field's response, spin-polarised): 5.3 min on 16 vCPUs (AMD EPYC).", "Together these used 17 vCPU-hours."]}}